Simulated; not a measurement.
{"formula": "BaGeSi", "space_group": "P2_13", "property": "spin–orbit splittings at the band edges", "method": {"name": "r²SCAN with spin–orbit coupling", "program": "dft", "known_error": "In our tests on 11 semiconductors with no atom heavier than tellurium, r²SCAN's split-off energies were typically 5% under the measured ones (in Carrier and Wei, arXiv:cond-mat/0403409), while its gaps are usually too narrow, and its spin splittings have had only one test against measurement (Sakano et al., arXiv:1205.3005)."}, "notes": ["The bands, and so the gap, were made self-consistent with spin–orbit coupling, with no atom moved.", "Coordinates of k are in the reciprocal axes of the conventional cell."], "caution": "The crystal's structure or ground state is in some doubt; see the notes after the results.", "structure": {"cell": {"a": 6.841}, "sites": [["Ba", "4a", 0.1216, 0.1216, 0.1216], ["Ge", "4a", 0.421, 0.421, 0.421], ["Si", "4a", 0.8277, 0.8277, 0.8277]], "relaxed_in": "r²SCAN", "starting_structure": "a calculated one from the Materials Project"}, "values": {"r²SCAN_gap_without_the_coupling_eV": 0.28, "r²SCAN_gap_with_the_coupling_eV": 0.26, "valence_top_at": "near k = (0.29, 0, 0)", "conduction_bottom_at": "near k = (0.23, 0, 0)", "valence_spin_splitting_meV": 22, "conduction_spin_splitting_meV": 7}, "ground_state": {"method": "r²SCAN", "program": "dft", "energy_above_hull_meV_per_atom": 46, "magnetic_order": "none"}, "notes_on_the_results": {"notes": ["Without the coupling, neither edge is a threefold level that lies clear of the other bands, so no split-off energy is given.", "Spins at the valence edge: the band's two branches lie 22 meV apart. The edge lies 0.191 Å⁻¹ from X, where time reversal makes them meet, and 452 meV higher than the band there. That is more than the splitting, so the edge has been moved by something else, and no linear coefficient describes it.", "Spins at the conduction edge: the band's two branches lie 6.8 meV apart. The edge is a valley away from the k-points at which time reversal makes them meet, so it has no linear coefficient.", "The remaining notes are on the crystal's structure and ground state.", "In r²SCAN, a gap as narrow as this crystal's is often half the real one, or less."]}, "run_times": {"this_property": ["r²SCAN+SOC single point with band energies (12 atoms, 54 k-points, with a search for the band edges over many further k-points): 32 s on 16 vCPUs (AMD EPYC)."]}}